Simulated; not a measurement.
{"formula": "C19H13ClN2O2", "space_group": "P-1", "property": "effective masses", "method": {"name": "r²SCAN+rVV10 without spin–orbit coupling or phonons, as the bare bands' conductivity masses, averaged over each edge's carriers at 300 K", "program": "The DFT code and BoltzTraP2 26.3.1"}, "notes": ["A carrier's mass is the harmonic mean over directions.", "The distance to the next band is the least at one k-point, among the states within 0.1 eV of the edge.", "A density-of-states mass gives the effective density of states at 300 K, and can lie under the conductivity mass where a band isn't parabolic.", "Values are capped at 50 mₑ. A heavier mass is only rough, and the interpolation's noise can make it far too light.", "Coordinates of k are in the reciprocal axes of the conventional cell."], "caution": "The crystal's structure or ground state is in some doubt; see the notes after the results.", "values": {"electron_mass_mₑ": 13, "electron_masses_by_direction_mₑ": {"at 7° from [1−10]": 7.9, "at 22° from [110]": 10, "normal to the ab plane": "over 50"}, "electron_density_of_states_mass_mₑ": 6.6, "effective_density_of_conduction_states_at_300_K_per_cm3": 4.3e+20, "conduction_bottom_at": "zone-boundary point k = (−0.5, 0.5, 0.5)", "distance_to_the_next_conduction_band_eV": 0.16, "hole_mass_mₑ": 22, "hole_masses_by_direction_mₑ": {"at 7° from the normal to the ac plane": 10, "at 5° from a": 34, "at 4° from the normal to the ab plane": "over 50"}, "hole_density_of_states_mass_mₑ": 9.0, "effective_density_of_valence_states_at_300_K_per_cm3": 6.8e+20, "valence_top_at": "zone-boundary point k = (0.5, 0, −0.5)", "distance_to_the_next_valence_band_eV": 0.05}, "structure": {"cell": {"a": 5.757, "b": 9.684, "c": 14.017, "alpha": 94.95, "beta": 97.11, "gamma": 99.18}, "sites": [["C", "2i", 0.0321, 0.1846, 0.4805], ["C", "2i", 0.0377, 0.6694, 0.3661], ["C", "2i", 0.0724, 0.3113, 0.5525], ["C", "2i", 0.0974, 0.319, 0.1258], ["C", "2i", 0.0809, 0.773, 0.0638], ["C", "2i", 0.1166, 0.1787, 0.981], ["C", "2i", 0.1463, 0.378, 0.2281], ["C", "2i", 0.0989, 0.6317, 0.919], ["C", "2i", 0.1926, 0.9089, 0.332], ["C", "2i", 0.2094, 0.2244, 0.0771], ["C", "2i", 0.1796, 0.5349, 0.8473], ["C", "2i", 0.1922, 0.6764, 0.0145], ["C", "2i", 0.2132, 0.766, 0.3277], ["C", "2i", 0.2268, 0.438, 0.5451], ["C", "2i", 0.2126, 0.5332, 0.6211], ["C", "2i", 0.3569, 1.0071, 0.2985], ["C", "2i", 0.4064, 0.724, 0.288], ["C", "2i", 0.43, 0.1792, 0.7476], ["C", "2i", 0.4567, 0.0389, 0.7418], ["H", "2i", 0.0619, 0.2159, 0.4094], ["H", "2i", 0.042, 0.9429, 0.3603], ["H", "2i", 0.1558, 0.1132, 0.4995], ["H", "2i", 0.1487, 0.8115, 0.1385], ["H", "2i", 0.1481, 0.8747, 0.5253], ["H", "2i", 0.1972, 0.1035, 0.9402], ["H", "2i", 0.3618, 0.1869, 0.1128], ["H", "2i", 0.3242, 0.4577, 0.4853], ["H", "2i", 0.3378, 0.1169, 0.3016], ["H", "2i", 0.3004, 0.6399, 0.6433], ["H", "2i", 0.345, 0.6382, 0.0494], ["H", "2i", 0.2835, 0.2139, 0.7787], ["H", "2i", 0.4353, 0.6162, 0.2867], ["O", "2i", 0.2849, 0.3527, 0.2935], ["O", "2i", 0.3471, 0.4741, 0.854], ["N", "2i", 0.015, 0.5279, 0.7622], ["N", "2i", 0.0491, 0.4691, 0.6741], ["Cl", "2i", 0.2548, 0.9172, 0.7885]], "relaxed_in": "r²SCAN+rVV10", "starting_structure": "a measured one from the Crystallography Open Database"}, "ground_state": {"method": "r²SCAN+rVV10", "program": "dft", "energy_above_hull_meV_per_atom": 276, "magnetic_order": "none"}, "notes_on_the_results": {"notes": ["Electrons, whose edge lies at the zone-boundary point k = (−0.5, 0.5, 0.5): 7.94 mₑ at 7° from [1−10], 10.2 at 22° from [110] and 350 normal to the ab plane, with a harmonic mean of 13.2. Their density-of-states mass, with all bands and valleys, is 6.63 mₑ. At the edge's own wavevector, the next band lies 0.24 eV higher. Among the states within 0.1 eV of the edge, that vertical distance falls to about 0.16 eV.", "Holes, whose edge lies at the zone-boundary point k = (0.5, 0, −0.5): 10.2 mₑ at 7° from the normal to the ac plane, 33.6 at 5° from a and 130 at 4° from the normal to the ab plane, with a harmonic mean of 22.1. Their density-of-states mass, with all bands and valleys, is 9.03 mₑ. At the edge's own wavevector, the next band lies 0.19 eV lower. Among the states within 0.1 eV of the edge, that vertical distance falls to about 0.05 eV.", "The remaining notes are on the crystal's structure and ground state.", "Its volume ends 7% smaller than in the measured structure from which it began. The calculation leaves out thermal and zero-point expansion.", "In our tests on crystals of molecules, so narrow a gap in r²SCAN+rVV10 was typically 25 to 40% narrower than HSE06's, which may itself be too narrow."], "on_the_method": {"known_error": "We have no test on crystals of molecules or on bands as narrow as its electrons' and holes', whose masses depend strongly on the functional, and whose real carriers often hop as small polarons."}}, "run_times": {"this_property": ["r²SCAN+rVV10 single point with band energies, 4 runs (74 atoms, 16 k-points): from 37 s (bands at 147 k-points) to 2.5 min (bands at 320 k-points) on 16 vCPUs, summing to 4.8 min.", "BoltzTraP2, band interpolation and Boltzmann transport (74 atoms, 4 bands, 150 irreducible k-points): 3 s on 4 vCPUs (Intel Xeon).", "Together these used 77 vCPU-minutes."]}}